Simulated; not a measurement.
{"fragment": "Ti(CH3NCH2)", "formula": "TiC2H5N", "face": "TiSi(210)", "about": "Part of a network of reactions for the thermal atomic layer deposition of TiSi on itself. The slab was cut from the crystal at rev-vdW-DF2's lattice (a = 6.520, b = 3.632, c = 4.994 Å), and is 8.2 Å thick, with its lowest 56% of atoms held and Si outermost. In rev-vdW-DF2 it had the lowest surface energy of 38 endings of 9 low-index faces that aren't polar, each in its smallest cell, at chemical potentials midway between those of the film's equilibria with its two neighbouring solids. In rev-vdW-DF2's tests of this slab with Cl, CO and an adatom, a finer k-mesh than the energies' moved an energy of adsorption by up to 0.005 eV (0.3%), a wider cell (where the site was the same) by 0.006 eV (0.4%), and more held layers by 0.03 eV (1.6%), where the percentages are of those energies' mean size.", "method": "Plane-wave PAW DFT. rev-vdW-DF2 made the structures and vibrations, from starts that learned potentials proposed, and r²SCAN+rVV10, optB88-vdW and RPBE are single points on those structures. optB88-vdW is close kin to rev-vdW-DF2, so their agreement shows little, and RPBE has no dispersion, so it binds large fragments too weakly. A star marks what is adsorbed. Each fragment is alone in its cell on a clean face, where a film that grows is crowded and rough. Energies are electronic, with no zero-point energy unless they say so. The slab is Ti32Si32, with its lowest 36 atoms held, in a cell of 0.97 nm² by 27.5 Å, with a dipole correction. Its k-mesh is 2×2 shifted for structures and 3×3 shifted for energies, which are extrapolated from a Gaussian smearing of 0.2 eV. Each energy had a search for lower electronic states. rev-vdW-DF2's also tested for a magnet, and the other methods have spin only where it found one. Free molecules and solids were relaxed in rev-vdW-DF2 too, in cells and meshes of their own, and each method has one cutoff for them and the slab. Atoms count as bonded within 1.22 times the sum of their covalent radii plus 0.1 Å, and hollows of different stacking aren't told apart. Wavenumbers are with the slab held still, so by the reduced mass the stretch of a bond to one of its atoms is too low, by up to about half where that atom is much the lighter.", "search": "The learned potential PET-MAD relaxed 112 starts, which were made by docking it at random sites. It then tried 64 changes to the lowest. Another learned potential relaxed 144 more starts. DFT relaxed 5 of the proposed structures.", "known_errors": ["Against 9 binding energies of H, O and small molecules on Ru, Rh and Ir, derived from measurements, the mean absolute error was 0.33 eV (29% of the mean size) in rev-vdW-DF2, 0.49 (43%) in r²SCAN+rVV10, 0.33 (29%) in optB88-vdW and 0.29 (25%) in RPBE. In rev-vdW-DF2, all of them were too strong. RPBE's error is mostly that of NH₃ and two alkanes, which it binds too weakly or not at all. In rev-vdW-DF2, 7 differences between them of over 0.2 eV (0.61 on average) were 25% off, and 100% had the right sign. So rev-vdW-DF2 missed our pass mark (0.2 eV and 25%, with differences under 50% off and 85% right in sign). Trends between faces are barely tested. No measured case had a halogen, a precursor or a large ligand, or was on Mo or a compound.", "In all 26 whole reactions that were checked against tabulated enthalpies (of metal halides, carbonyls and RuO₄), all four methods put the way from the gaseous precursor to the film too far uphill, by a mean 1.6 to 1.9 eV a molecule (47% to 57% of the mean size). Their spread doesn't show this error, and how it's shared among the steps is unknown.", "A random 75 early fragments were searched again, about three times as hard and from another seed. In rev-vdW-DF2 that found a state over 0.1 eV lower (3% of a mean formation energy) in 6 of them, by at most 0.8 eV. The larger ones among them had had about 50 to 65 starts on PET-MAD, where later ones have 112."], "formation_energy_eV": {"reaction": "Ti(solid) + 2 CH4(g) + NH3(g) → Ti(CH3NCH2)* + 3 H2(g)", "rev-vdW-DF2": 1.73, "r²SCAN+rVV10": 1.99, "optB88-vdW": 1.69, "RPBE": 2.82, "range": "1.13 eV, 55% of their mean size (0.30 eV without RPBE)", "signs": "agree"}, "in_rev-vdW-DF2": {"bonded": "Ti to 2 Si and 3 Ti; N to 1 Ti", "bonds_to_the_slab_Å": {"Ti1–Si(s)": [2.43, 2.92], "Ti1–Ti(s)": [2.88, 2.91, 3.03], "N5–Ti(s)": [2.15]}, "own_bonds_Å": {"Ti1–C2": 2.13, "C2–H3": 1.1, "C2–H4": 1.09, "Ti1–N5": 2.04, "C2–N5": 1.43, "Ti1–C6": 2.55, "N5–C6": 1.46, "C6–H7": 1.1, "C6–H8": 1.15, "C6–H9": 1.1}, "bader_charge_e": 0.28, "bader_charges_e": {"Ti1": 1.13, "C2": 0.02, "H3": -0.0, "H4": 0.01, "N5": -1.15, "C6": 0.29, "H7": 0.03, "H8": -0.09, "H9": 0.05}, "work_function_eV": {"clean": 4.59, "with_it": 3.73}, "d_band_centre_of_the_bonded_atoms_when_clean_eV": 1.03, "largest_move_of_a_slab_atom_Å": 0.34, "wavenumbers_cm-1": "77 105 107 195 200 230 268 292 418 504 534 558 864 925 1027 1084 1156 1165 1356 1394 1421 1473 2489 2933 2948 3032 3036", "poses_and_their_eV_above_it_on_the_structures_mesh": [["Ti to 2 Si and 3 Ti; N to 1 Ti", 0.0], ["Ti to 2 Si and 3 Ti; C to 1 Ti", 0.04], ["Ti to 2 Si and 3 Ti; N to 1 Ti", 0.05], ["Ti to 3 Si and 2 Ti; C to 1 Ti", 0.13]], "structure_Å": "Ti1 0.00 0.00 1.35; C2 -0.71 -1.72 2.40; H3 -0.80 -1.59 3.49; H4 -1.43 -2.43 1.99; N5 0.62 -1.86 1.90; C6 1.60 -1.32 2.83; H7 1.36 -1.57 3.88; H8 1.65 -0.17 2.80; H9 2.62 -1.62 2.58; Si(s) -0.52 -0.39 -0.99; Ti(s) 1.76 0.81 -0.83; Ti(s) 1.09 -2.19 -0.17; Ti(s) -1.13 2.16 -0.45; Si(s) -2.64 0.11 0.10"}, "run_times": ["a search for a fragment's poses with the learned potential PET-MAD (73 atoms): 492 s on 16 vCPUs (AMD EPYC).", "relaxations with a learned potential, and not DFT (73 atoms): 23 s on one shared H100.", "rev-vdW-DF2 relaxation of a slab, 6 runs (64 to 73 atoms): 52 to 497 s each on 16 vCPUs (AMD EPYC, Intel Xeon).", "rev-vdW-DF2 single point on a slab, with a search for lower electronic states, 3 runs (64 to 73 atoms): 33 to 529 s each on 16 vCPUs (AMD EPYC, Intel Xeon).", "r²SCAN+rVV10 single point on a slab, with a search for lower electronic states, 2 runs (64 to 73 atoms): 89 to 188 s each on 16 vCPUs (AMD EPYC, Intel Xeon).", "optB88-vdW single point on a slab, with a search for lower electronic states, 2 runs (64 to 73 atoms): 43 to 64 s each on 16 vCPUs (Intel Xeon).", "RPBE single point on a slab, with a search for lower electronic states, 2 runs (64 to 73 atoms): 32 to 33 s each on 16 vCPUs (AMD EPYC).", "rev-vdW-DF2 force constants of an adsorbate by finite differences in the DFT code, 2 runs (73 atoms): 263 to 821 s each on 16 vCPUs (AMD EPYC, Intel Xeon)."]}